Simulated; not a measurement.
{"formula": "Ti4V3Cr5", "space_group": "Amm2", "property": "relaxed structure and formation energy", "method": {"name": "r²SCAN", "program": "dft", "known_error": "On magnetic metals in our tests, it missed measured formation enthalpies by 0.08 eV per atom and volumes by 2% on average. Its competing phases and elements may have used any of our builds. Put on one zero, their energies agreed within 0.13 meV per atom in nine of ten, but about one magnetic run in fifty ended in another state."}, "notes": ["A learned potential took the relaxation's first steps, and DFT finished it. No distortion of lower symmetry was looked for, except any that an order of spins or orbitals brings, so the crystal may be unstable against one.", "The hull is built from a list of measured and predicted phases of these elements, in the same method. Most of those were relaxed by a learned potential and then loosely by DFT, which in a few left the potential's cell as it was.", "In our tests the cohesive energies of 22 transition metals missed by 0.4 eV per atom on average, and a compound carries its elements' errors in proportion.", "The states at the Fermi level are averaged over about 0.1 eV.", "A label such as Ti1 counts that element's sites, in the structure's order.", "The formation energy is relative to ω-Ti (lower in r²SCAN than its usual form), bcc V and antiferromagnetic bcc Cr.", "Our list of phases has no other structure of this formula, so none was compared.", "r²SCAN puts the magnetic metals Cr, Fe and Co too low in energy beside many of their compounds, so one that has been made can seem unstable, most of all where that element is among its competing phases. In our tests, the formation energies of CoSb, Co₂P, Zr₂Co, HfCo₂, FeGe, FeSi and Cr₃Si lay about 0.1 to 0.2 eV per atom above measured ones, but those of Pt's alloys with Cr or Fe (CrPt₃, FePt, FePt₃ and Fe₃Pt) lay about as far below."], "caution": "Some of these results are doubtful; see the notes after them.", "structure": {"cell": {"a": 7.986, "b": 4.87, "c": 8.55}, "sites": [["Ti", "4c", 0.1916, 0, 0], ["Ti", "4c", 0.316, 0, 0.3321], ["V", "2a", 0, 0, 0.4927], ["V", "4c", 0.2534, 0, 0.6676], ["Cr", "2b", 0.5, 0, 0.8385], ["Cr", "4d", 0, 0.2444, 0.2502], ["Cr", "4e", 0.5, 0.2428, 0.0804]], "relaxed_in": "r²SCAN", "before_relaxation": {"source": "a guess, made by putting other elements into another crystal's structure, and relaxing or resizing it with learned potentials", "space_group": "Amm2", "cell": {"a": 8.041, "b": 4.844, "c": 8.49}, "sites": [["Ti", "4c", 0.1901, 0, 0], ["Ti", "4c", 0.316, 0, 0.3329], ["V", "2a", 0, 0, 0.4933], ["V", "4c", 0.2518, 0, 0.6686], ["Cr", "2b", 0.5, 0, 0.8387], ["Cr", "4d", 0, 0.2454, 0.2488], ["Cr", "4e", 0.5, 0.2445, 0.082]]}}, "values": {"formation_energy_eV_per_atom": 0.08, "energy_above_hull_meV_per_atom": 87, "cohesive_energy_eV_per_atom": 4.1, "band_gap_eV": 0.0, "states_at_fermi_level_per_eV_per_atom": 1.0, "unenhanced_sommerfeld_coefficient_mJ_per_K2_per_mol_of_atoms": 2.36, "density_g_per_cm3": 6.04, "volume_Å3_per_atom": 13.85, "magnetic_order": "antiferromagnetic", "kind_of_order_is_decided_in_this_method": false, "net_moment_μB_per_formula_unit": 0.0, "dimensions_of_bonding": 3, "is_polar": true, "nearest_neighbours_Å": {"Cr–Cr": 2.36, "V–Cr": 2.39, "Ti–Cr": 2.82}, "neighbours": {"Ti1": "7 Cr (3 at 2.82, 2 at 2.89 and 2 at 2.91 Å), 5 V (2 at 2.87 and 3 at 2.88 Å) and 4 Ti (2 at 3.00, 1 at 3.01 and 1 at 3.06 Å)", "Ti2": "8 Cr at 2.84 to 2.88 Å, 4 V (2 at 2.86, 1 at 2.87 and 1 at 2.91 Å) and 4 Ti (1 at 2.94, 2 at 3.00 and 1 at 3.01 Å)", "V1": "4 Cr (2 at 2.39 and 2 at 2.53 Å), 2 V at 2.52 Å and 6 Ti (2 at 2.87 and 4 at 2.88 Å) [icosahedron]", "V2": "5 Cr (3 at 2.45 and 2 at 2.48 Å), 1 V at 2.52 Å and 6 Ti at 2.86 to 2.91 Å [icosahedron]", "Cr1 and Cr3": "4 Cr at 2.36 to 2.54 Å, 2 V at 2.45 Å and 6 Ti at 2.82 to 2.87 Å [icosahedron]", "Cr2": "2 Cr at 2.38 and 2.49 Å, 4 V (1 at 2.39, 2 at 2.48 and 1 at 2.53 Å) and 6 Ti (2 at 2.88, 2 at 2.89 and 2 at 2.91 Å) [icosahedron]"}, "lowest_mixture_of_other_formulas": [{"formula": "Cr", "share_of_atoms": 0.417}, {"formula": "TiV2", "space_group": "I4/mmm", "share_of_atoms": 0.375, "formation_energy_eV_per_atom": -0.016, "structure_is_from": "Alexandria"}, {"formula": "Ti", "share_of_atoms": 0.208}], "energy_above_that_mixture_meV_per_atom": 87}, "notes_on_the_results": {"notes": ["The relaxed crystal is itself among the listed phases, one built by analogy with a form of Ti₄V₃Mn₅.", "The magnetic order is undecided, since the lowest states are too close to rank with confidence. DFT often gives a metal weak moments that the real one lacks, so this one's may not be real."]}, "run_times": {"relaxation_and_ground_state": ["The learned potential PET-OMat, first guess at the structure, which DFT may not use (12 atoms): 8 s on 4 vCPUs (AMD EPYC).", "r²SCAN single point, 3 runs (12 atoms): from 22 s (320 k-points, light settings) to 50 s (75 k-points, spin-polarised) on 4 vCPUs (AMD EPYC), summing to 1.9 min.", "r²SCAN single point, 18 runs: from 13 s (12 atoms, 600 k-points) to 5.7 min (24 atoms, 160 k-points, spin-polarised, light settings) on 16 vCPUs, summing to 19 min.", "r²SCAN relaxation, 4 runs (12 atoms): from 13 s (256 k-points, 5 steps) to 3.3 min (600 k-points, spin-polarised, 5 steps) on 16 vCPUs (AMD EPYC), summing to 5.8 min.", "r²SCAN single point (12 atoms, 256 k-points, spin-polarised, light settings): 4.5 min on 16 vCPUs (AMD EPYC).", "r²SCAN single point with band energies (12 atoms, 600 k-points, bands at 406 k-points, spin-polarised): 2.5 min on 16 vCPUs (AMD EPYC).", "Together these used 8.7 vCPU-hours."]}}